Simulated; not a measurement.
{"formula": "RuTeSe", "space_group": "P2_13", "property": "band gap", "method": {"name": "HSE06, without phonons or spin–orbit coupling, but for the values that name the coupling", "program": "dft"}, "notes": ["HSE06's band edges were sought on its k-mesh, at points where the ground state's bands lie at or near their edges, and where its own levels pointed to a narrower gap. So a place that symmetry doesn't fix is usually taken from those bands, and is only rough.", "The change that spin–orbit coupling makes to the gap is from HSE06 made self-consistent with it.", "Coordinates of k are in the reciprocal axes of the conventional cell."], "values": {"band_gap_eV": 1.2, "gap_type": "indirect", "valence_top_at": "near k = (0.33, 0.33, 0)", "conduction_bottom_at": "Γ", "least_direct_gap_eV": 1.36, "least_direct_gap_at": "Γ", "band_gap_with_spin_orbit_eV": 1.12, "least_direct_gap_with_spin_orbit_eV": 1.31}, "structure": {"cell": {"a": 6.215}, "sites": [["Ru", "4a", 0.0057, 0.0057, 0.0057], ["Te", "4a", 0.376, 0.376, 0.376], ["Se", "4a", 0.6217, 0.6217, 0.6217]], "relaxed_in": "r²SCAN", "starting_structure": "a calculated one from the Materials Project"}, "ground_state": {"method": "r²SCAN", "program": "dft", "energy_above_hull_meV_per_atom": 16, "band_gap_eV": 0.56, "band_gap_with_spin_orbit_eV": 0.53, "magnetic_order": "none"}, "notes_on_the_results": {"on_the_method": {"known_error": "In our tests on 13 compounds of Ru, Rh or Os without moments, to which it gave under 2.3 eV, HSE06's gap was always wider than the measured one, by 0.35 eV on average."}}, "run_times": {"this_property": ["HSE06 single point with band energies, 2 runs (12 atoms): 22 s (3×3×3 k-mesh, bands at 1 k-point) and 43 s (54 k-points, bands at 4 k-points) on 16 vCPUs (AMD EPYC).", "HSE06+SOC single point with band energies (12 atoms, 3×3×3 k-mesh, bands at 1 k-point): 2.0 min on 32 vCPUs (AMD EPYC).", "Together these used 81 vCPU-minutes."]}}